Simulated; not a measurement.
{"material": "amorphous Sc₂Si₂O₇ on 4H-SiC", "family": "amorphous insulators on GaN and silicon carbide", "design": {"channel": "4H-SiC", "host": "Si", "guest": "Sc", "share": 0.5, "nitrogen": 0}, "what": "one periodic stack of amorphous Sc₂Si₂O₇ and 4H-SiC(0001), with two interfaces", "formula": "Sc18C120H24O75Si138", "method": "Quenched from the melt with the learned potential PET-MAD, and partly relaxed in r²SCAN with the channel's inner planes held. The barriers use this stack's line-up, HSE06 edges for the channel, and dielectric-dependent PBE0 edges for the vibrating glass. The channel is two mirrored halves, whose backs are capped with hydrogen and face each other across a gap.", "check_against_measurements": {"summary": "Barriers for holes were compared with 18 photoemission values from three groups, mostly of simple oxides on GaN. A change of insulator within one group's values was 0.63 eV off, against 1.03 eV for predicting no change, but among the metal oxides alone it was hardly better than predicting no change. Barriers for electrons failed the same check (1.6 eV off, no better than no change), and oxynitrides, the interface's own dipole and the other properties are unchecked.", "properties": {"barrier for holes": {"bar": "missed, with an error in a change of 0.63 eV, where 0.5 was allowed and predicting no change gives 1.03", "least_change_taken_as_resolved": "0.65 eV"}}, "failed": {"barrier for electrons": "an error in a change of 1.63 eV, against a bar of 0.50 and 1.60 for predicting no change"}}, "known_limit": "Against 12 measured cases on GaN and SiC, ten of this method's conduction edges were within about 0.8 eV, as often high as low. MgO's was about 3 eV too low, and that of an oxide of Al and Ti 1.5 eV too high. So a change in the barrier for electrons between insulators was no better than predicting none.", "caveats": ["By our own rule, a cell is partly crystallised if its cations' strongest Bragg peak is over half a perfect crystal's. Glassy ones have 0.15 to 0.4 of it, and some lie between.", "The hybrid's gaps of these glasses can miss those of real films by about 2 eV either way. Silica's is 9.9 eV against a measured 8.9 (Afanas'ev and Stesmans, 2000), and MgO's barriers on GaN are 2.3 eV for holes and 0.1 for electrons, against a measured 1.2 and 2.8 (Supardan and colleagues, 2019)."], "against_photoemission": "This very pair wasn't compared. In the check's SiO₂ on 4H-SiC, the insulator's conduction edge over the channel's valence edge is 0.13 eV above one group's measured value, and the barrier for holes is 0.88 eV above one group's measured value. This design may miss by another amount.", "quench_ps": 13.8, "partly_crystallised": false, "strongest_bragg_peak_of_the_cations": 0.246, "barriers_ev": {"electrons": 1.826, "holes": 2.503}, "r2scan_gap_at_one_k_point_ev": 3.114, "largest_force_left_ev_angstrom": 0.046, "structure_from_learned_potential": {"lattice_angstrom": [[9.228, 5.328, 0.0], [-9.228, 5.328, 0.0], [0.0, 0.0, 44.096]], "sites_fractional": [["Si", 0.0014, 0.5013, 0.6192], ["Si", 0.1725, 0.8365, 0.6217], ["Si", 0.9984, 0.0032, 0.6227], ["Si", 0.1678, 0.3359, 0.6197], ["Si", 0.335, 0.6697, 0.6209], ["Si", 0.3291, 0.1647, 0.6229], ["Si", 0.501, 0.5016, 0.6234], ["Si", 0.6706, 0.8355, 0.6219], ["Si", 0.5015, 0.001, 0.6206], ["Si", 0.665, 0.3328, 0.6233], ["Si", 0.8394, 0.6667, 0.6211], ["Si", 0.8393, 0.1742, 0.6216], ["C", 0.1678, 0.669, 0.6066], ["C", 0.3355, 0.0025, 0.6068], ["C", 0.1647, 0.1668, 0.6075], ["C", 0.336, 0.5029, 0.6077], ["C", 0.5039, 0.8343, 0.607], ["C", 0.4988, 0.3331, 0.6089], ["C", 0.6703, 0.6678, 0.6085], ["C", 0.8342, 0.0038, 0.6078], ["C", 0.6691, 0.1688, 0.6085], ["C", 0.8319, 0.498, 0.6071], ["C", 0.0042, 0.8379, 0.6085], ["C", 0.0018, 0.3357, 0.6053], ["Si", 0.167, 0.6672, 0.564], ["Si", 0.3335, 0.0005, 0.5644], ["Si", 0.166, 0.1662, 0.5646], ["Si", 0.334, 0.5007, 0.5645], ["Si", 0.5009, 0.8334, 0.5643], ["Si", 0.4997, 0.3331, 0.5653], ["Si", 0.6671, 0.6666, 0.5649], ["Si", 0.8335, 0.0009, 0.5646], ["Si", 0.6671, 0.1672, 0.5648], ["Si", 0.8323, 0.4992, 0.5643], ["Si", 0.0011, 0.8346, 0.5648], ["Si", 0.0001, 0.3333, 0.5635], ["C", 0.1667, 0.5, 0.5502], ["C", 0.3333, 0.8333, 0.5502], ["C", 0.1667, 1.0, 0.5502], ["C", 0.3333, 0.3333, 0.5502], ["C", 0.5, 0.6667, 0.5502], ["C", 0.5, 0.1667, 0.5502], ["C", 0.6667, 0.5, 0.5502], ["C", 0.8333, 0.8333, 0.5502], ["C", 0.6667, 1.0, 0.5502], ["C", 0.8333, 0.3333, 0.5502], ["C", 0.0, 0.6667, 0.5502], ["C", 0.0, 0.1667, 0.5502], ["Si", 0.1667, 0.5, 0.5073], ["Si", 0.3333, 0.8333, 0.5073], ["Si", 0.1667, 1.0, 0.5073], ["Si", 0.3333, 0.3333, 0.5073], ["Si", 0.5, 0.6667, 0.5073], ["Si", 0.5, 0.1667, 0.5073], ["Si", 0.6667, 0.5, 0.5073], ["Si", 0.8333, 0.8333, 0.5073], ["Si", 0.6667, 1.0, 0.5073], ["Si", 0.8333, 0.3333, 0.5073], ["Si", 0.0, 0.6667, 0.5073], ["Si", 0.0, 0.1667, 0.5073], ["C", 0.1667, 0.6667, 0.493], ["C", 0.3333, 0.0, 0.493], ["C", 0.1667, 0.1667, 0.493], ["C", 0.3333, 0.5, 0.493], ["C", 0.5, 0.8333, 0.493], ["C", 0.5, 0.3333, 0.493], ["C", 0.6667, 0.6667, 0.493], ["C", 0.8333, 0.0, 0.493], ["C", 0.6667, 0.1667, 0.493], ["C", 0.8333, 0.5, 0.493], ["C", 0.0, 0.8333, 0.493], ["C", 0.0, 0.3333, 0.493], ["Si", 0.1667, 0.6667, 0.4502], ["Si", 0.3333, 0.0, 0.4502], ["Si", 0.1667, 0.1667, 0.4502], ["Si", 0.3333, 0.5, 0.4502], ["Si", 0.5, 0.8333, 0.4502], ["Si", 0.5, 0.3333, 0.4502], ["Si", 0.6667, 0.6667, 0.4502], ["Si", 0.8333, 0.0, 0.4502], ["Si", 0.6667, 0.1667, 0.4502], ["Si", 0.8333, 0.5, 0.4502], ["Si", 0.0, 0.8333, 0.4502], ["Si", 0.0, 0.3333, 0.4502], ["C", 1.0, 0.5, 0.436], ["C", 0.1667, 0.8333, 0.436], ["C", 0.0, 0.0, 0.436], ["C", 0.1667, 0.3333, 0.436], ["C", 0.3333, 0.6667, 0.436], ["C", 0.3333, 0.1667, 0.436], ["C", 0.5, 0.5, 0.436], ["C", 0.6667, 0.8333, 0.436], ["C", 0.5, 1.0, 0.436], ["C", 0.6667, 0.3333, 0.436], ["C", 0.8333, 0.6667, 0.436], ["C", 0.8333, 0.1667, 0.436], ["Si", 1.0, 0.5, 0.3931], ["Si", 0.1667, 0.8333, 0.3931], ["Si", 0.0, 0.0, 0.3931], ["Si", 0.1667, 0.3333, 0.3931], ["Si", 0.3333, 0.6667, 0.3931], ["Si", 0.3333, 0.1667, 0.3931], ["Si", 0.5, 0.5, 0.3931], ["Si", 0.6667, 0.8333, 0.3931], ["Si", 0.5, 1.0, 0.3931], ["Si", 0.6667, 0.3333, 0.3931], ["Si", 0.8333, 0.6667, 0.3931], ["Si", 0.8333, 0.1667, 0.3931], ["C", 0.1667, 0.6667, 0.3788], ["C", 0.3333, 0.0, 0.3788], ["C", 0.1667, 0.1667, 0.3788], ["C", 0.3333, 0.5, 0.3788], ["C", 0.5, 0.8333, 0.3788], ["C", 0.5, 0.3333, 0.3788], ["C", 0.6667, 0.6667, 0.3788], ["C", 0.8333, 0.0, 0.3788], ["C", 0.6667, 0.1667, 0.3788], ["C", 0.8333, 0.5, 0.3788], ["C", 0.0, 0.8333, 0.3788], ["C", 0.0, 0.3333, 0.3788], ["H", 0.1667, 0.6667, 0.3545], ["H", 0.3333, 0.0, 0.3545], ["H", 0.1667, 0.1667, 0.3545], ["H", 0.3333, 0.5, 0.3545], ["H", 0.5, 0.8333, 0.3545], ["H", 0.5, 0.3333, 0.3545], ["H", 0.6667, 0.6667, 0.3545], ["H", 0.8333, 0.0, 0.3545], ["H", 0.6667, 0.1667, 0.3545], ["H", 0.8333, 0.5, 0.3545], ["H", 0.0, 0.8333, 0.3545], ["H", 0.0, 0.3333, 0.3545], ["Si", 0.9958, 0.494, 0.9974], ["Si", 0.1654, 0.8302, 0.0004], ["Si", 0.9994, 0.0012, 0.0013], ["Si", 0.1631, 0.333, 0.9981], ["Si", 0.3322, 0.6647, 0.0011], ["Si", 0.33, 0.166, 0.0024], ["Si", 0.4973, 0.499, 0.0014], ["Si", 0.6699, 0.8397, 0.9995], ["Si", 0.4995, 0.0021, 0.9978], ["Si", 0.6627, 0.3345, 0.9992], ["Si", 0.8339, 0.6717, 0.9975], ["Si", 0.8358, 0.1689, 0.0019], ["C", 0.1632, 0.6626, 0.0137], ["C", 0.333, 0.9987, 0.0138], ["C", 0.1647, 0.1676, 0.0146], ["C", 0.3311, 0.4981, 0.0144], ["C", 0.5007, 0.8362, 0.0131], ["C", 0.4994, 0.3333, 0.0157], ["C", 0.6664, 0.6696, 0.0127], ["C", 0.8331, 0.0011, 0.0158], ["C", 0.6658, 0.1685, 0.0129], ["C", 0.8314, 0.5019, 0.0119], ["C", 0.9997, 0.8334, 0.0139], ["C", 0.9998, 0.3342, 0.0148], ["Si", 0.1654, 0.6652, 0.0568], ["Si", 0.3335, 0.9994, 0.057], ["Si", 0.166, 0.1673, 0.0572], ["Si", 0.3324, 0.4991, 0.0571], ["Si", 0.5005, 0.8344, 0.0566], ["Si", 0.5003, 0.3335, 0.0578], ["Si", 0.667, 0.6675, 0.0566], ["Si", 0.8333, 0.0002, 0.0578], ["Si", 0.6662, 0.1671, 0.0567], ["Si", 0.833, 0.5005, 0.0561], ["Si", 0.9997, 0.8329, 0.0569], ["Si", 0.0004, 0.3339, 0.0571], ["C", 0.1667, 0.5, 0.0713], ["C", 0.3333, 0.8333, 0.0713], ["C", 0.1667, 1.0, 0.0713], ["C", 0.3333, 0.3333, 0.0713], ["C", 0.5, 0.6667, 0.0713], ["C", 0.5, 0.1667, 0.0713], ["C", 0.6667, 0.5, 0.0713], ["C", 0.8333, 0.8333, 0.0713], ["C", 0.6667, 1.0, 0.0713], ["C", 0.8333, 0.3333, 0.0713], ["C", 0.0, 0.6667, 0.0713], ["C", 0.0, 0.1667, 0.0713], ["Si", 0.1667, 0.5, 0.1142], ["Si", 0.3333, 0.8333, 0.1142], ["Si", 0.1667, 1.0, 0.1142], ["Si", 0.3333, 0.3333, 0.1142], ["Si", 0.5, 0.6667, 0.1142], ["Si", 0.5, 0.1667, 0.1142], ["Si", 0.6667, 0.5, 0.1142], ["Si", 0.8333, 0.8333, 0.1142], ["Si", 0.6667, 1.0, 0.1142], ["Si", 0.8333, 0.3333, 0.1142], ["Si", 0.0, 0.6667, 0.1142], ["Si", 0.0, 0.1667, 0.1142], ["C", 0.1667, 0.6667, 0.1285], ["C", 0.3333, 0.0, 0.1285], ["C", 0.1667, 0.1667, 0.1285], ["C", 0.3333, 0.5, 0.1285], ["C", 0.5, 0.8333, 0.1285], ["C", 0.5, 0.3333, 0.1285], ["C", 0.6667, 0.6667, 0.1285], ["C", 0.8333, 0.0, 0.1285], ["C", 0.6667, 0.1667, 0.1285], ["C", 0.8333, 0.5, 0.1285], ["C", 0.0, 0.8333, 0.1285], ["C", 0.0, 0.3333, 0.1285], ["Si", 0.1667, 0.6667, 0.1713], ["Si", 0.3333, 0.0, 0.1713], ["Si", 0.1667, 0.1667, 0.1713], ["Si", 0.3333, 0.5, 0.1713], ["Si", 0.5, 0.8333, 0.1713], ["Si", 0.5, 0.3333, 0.1713], ["Si", 0.6667, 0.6667, 0.1713], ["Si", 0.8333, 0.0, 0.1713], ["Si", 0.6667, 0.1667, 0.1713], ["Si", 0.8333, 0.5, 0.1713], ["Si", 0.0, 0.8333, 0.1713], ["Si", 0.0, 0.3333, 0.1713], ["C", 1.0, 0.5, 0.1855], ["C", 0.1667, 0.8333, 0.1855], ["C", 0.0, 0.0, 0.1855], ["C", 0.1667, 0.3333, 0.1855], ["C", 0.3333, 0.6667, 0.1855], ["C", 0.3333, 0.1667, 0.1855], ["C", 0.5, 0.5, 0.1855], ["C", 0.6667, 0.8333, 0.1855], ["C", 0.5, 1.0, 0.1855], ["C", 0.6667, 0.3333, 0.1855], ["C", 0.8333, 0.6667, 0.1855], ["C", 0.8333, 0.1667, 0.1855], ["Si", 1.0, 0.5, 0.2284], ["Si", 0.1667, 0.8333, 0.2284], ["Si", 0.0, 0.0, 0.2284], ["Si", 0.1667, 0.3333, 0.2284], ["Si", 0.3333, 0.6667, 0.2284], ["Si", 0.3333, 0.1667, 0.2284], ["Si", 0.5, 0.5, 0.2284], ["Si", 0.6667, 0.8333, 0.2284], ["Si", 0.5, 1.0, 0.2284], ["Si", 0.6667, 0.3333, 0.2284], ["Si", 0.8333, 0.6667, 0.2284], ["Si", 0.8333, 0.1667, 0.2284], ["C", 0.1667, 0.6667, 0.2427], ["C", 0.3333, 0.0, 0.2427], ["C", 0.1667, 0.1667, 0.2427], ["C", 0.3333, 0.5, 0.2427], ["C", 0.5, 0.8333, 0.2427], ["C", 0.5, 0.3333, 0.2427], ["C", 0.6667, 0.6667, 0.2427], ["C", 0.8333, 0.0, 0.2427], ["C", 0.6667, 0.1667, 0.2427], ["C", 0.8333, 0.5, 0.2427], ["C", 0.0, 0.8333, 0.2427], ["C", 0.0, 0.3333, 0.2427], ["H", 0.1667, 0.6667, 0.267], ["H", 0.3333, 0.0, 0.267], ["H", 0.1667, 0.1667, 0.267], ["H", 0.3333, 0.5, 0.267], ["H", 0.5, 0.8333, 0.267], ["H", 0.5, 0.3333, 0.267], ["H", 0.6667, 0.6667, 0.267], ["H", 0.8333, 0.0, 0.267], ["H", 0.6667, 0.1667, 0.267], ["H", 0.8333, 0.5, 0.267], ["H", 0.0, 0.8333, 0.267], ["H", 0.0, 0.3333, 0.267], ["O", 0.1427, 0.3761, 0.8964], ["O", 0.886, 0.0705, 0.9154], ["O", 0.1926, 0.671, 0.9185], ["O", 0.3641, 0.8531, 0.7076], ["Si", 0.4748, 0.3253, 0.9511], ["O", 0.6295, 0.3278, 0.9612], ["Sc", 0.7171, 0.2389, 0.7618], ["Si", 0.8917, 0.0427, 0.7412], ["O", 0.4995, 0.5074, 0.6597], ["O", 0.8499, 0.8016, 0.7027], ["O", 0.4906, 0.0332, 0.7563], ["Sc", 0.052, 0.5896, 0.7535], ["O", 0.9877, 0.6741, 0.7158], ["O", 0.9751, 0.9984, 0.6606], ["O", 0.5681, 0.8308, 0.8597], ["Si", 0.4942, 0.7867, 0.8259], ["Sc", 0.5769, 0.7129, 0.8919], ["O", 0.898, 0.3769, 0.8376], ["O", 0.7276, 0.2906, 0.7189], ["Si", 0.2227, 0.4579, 0.7222], ["O", 0.0277, 0.7992, 0.9135], ["Sc", 0.0215, 0.8741, 0.7387], ["O", 0.6379, 0.8377, 0.8041], ["O", 0.4787, 0.8298, 0.9185], ["O", 0.6317, 0.33, 0.8631], ["O", 0.1707, 0.482, 0.7553], ["Sc", 0.0208, 0.3072, 0.8604], ["O", 0.4615, 0.3119, 0.9154], ["O", 0.0022, 0.4869, 0.6563], ["O", 0.0023, 0.759, 0.7747], ["Sc", 0.1737, 0.1358, 0.8301], ["O", 0.3386, 0.662, 0.9647], ["O", 0.705, 0.5172, 0.7026], ["O", 0.7853, 0.5446, 0.911], ["Si", 0.343, 0.9204, 0.7387], ["O", 0.2728, 0.3389, 0.7168], ["O", 0.3754, 0.2941, 0.8479], ["O", 0.4774, 0.2873, 0.7067], ["O", 0.374, 0.5971, 0.7129], ["Sc", 0.2567, 0.1571, 0.7019], ["O", 0.8677, 0.6633, 0.6574], ["O", 0.1654, 0.8237, 0.9638], ["O", 0.3402, 0.181, 0.9655], ["O", 0.1156, 0.2877, 0.8205], ["O", 0.2534, 0.0145, 0.8107], ["Sc", 0.4627, 0.0718, 0.8003], ["Sc", 0.8107, 0.0301, 0.8074], ["O", 0.3888, 0.5676, 0.9128], ["Sc", 0.7115, 0.1891, 0.8577], ["O", 0.5387, 0.5249, 0.8742], ["Sc", 0.4836, 0.4965, 0.7036], ["Si", 0.4797, 0.9845, 0.9237], ["O", 0.8428, 0.1564, 0.9643], ["O", 0.0622, 0.4001, 0.7054], ["O", 0.6768, 0.5819, 0.7669], ["Si", 0.5567, 0.4395, 0.7848], ["Si", 0.1711, 0.8091, 0.9276], ["O", 0.7883, 0.7911, 0.9051], ["Sc", 0.1664, 0.797, 0.8064], ["Sc", 0.6955, 0.3408, 0.9095], ["O", 0.9356, 0.9424, 0.8276], ["Si", 0.345, 0.8394, 0.6719], ["O", 0.592, 0.1083, 0.9018], ["Sc", 0.2543, 0.4658, 0.7967], ["Sc", 0.321, 0.3576, 0.891], ["O", 0.3968, 0.8668, 0.8185], ["Si", 0.0159, 0.3533, 0.6706], ["Si", 0.3392, 0.6703, 0.9287], ["O", 0.6893, 0.8443, 0.6595], ["O", 0.1122, 0.5801, 0.8038], ["O", 0.301, 0.1483, 0.6588], ["O", 0.1519, 0.3404, 0.6568], ["O", 0.6214, 0.5023, 0.8198], ["O", 0.8673, 0.9095, 0.7643], ["O", 0.6654, 0.3258, 0.6605], ["O", 0.9804, 0.4684, 0.9612], ["O", 0.668, 0.1278, 0.8123], ["Si", 0.5485, 0.4132, 0.8509], ["O", 0.2421, 0.9919, 0.729], ["O", 0.5039, 0.0116, 0.9605], ["Si", 0.8479, 0.0139, 0.9493], ["O", 0.6978, 0.8719, 0.9622], ["O", 0.3854, 0.6151, 0.8241], ["O", 0.4857, 0.9828, 0.6576], ["O", 0.243, 0.7866, 0.7614], ["Si", 0.8565, 0.7034, 0.9234], ["Si", 0.8281, 0.9218, 0.682], ["O", 0.9295, 0.6444, 0.8246], ["O", 0.5631, 0.2884, 0.7818], ["O", 0.8515, 0.1409, 0.763], ["O", 0.1192, 0.1383, 0.8729], ["O", 0.8696, 0.2036, 0.6591], ["O", 0.1511, 0.3307, 0.9618], ["O", 0.8388, 0.6922, 0.9606], ["O", 0.797, 0.0046, 0.7093], ["O", 0.8611, 0.3141, 0.8957], ["O", 0.3922, 0.4049, 0.7812], ["Sc", 0.8175, 0.7317, 0.7974], ["O", 0.8461, 0.1052, 0.8536], ["Si", 0.9388, 0.5033, 0.8134], ["Si", 0.6417, 0.3388, 0.6967], ["Si", 0.8592, 0.6558, 0.6935], ["O", 0.0497, 0.079, 0.7274], ["O", 0.338, 0.694, 0.6578], ["O", 0.9816, 0.0013, 0.9643], ["O", 0.3163, 0.9508, 0.9157], ["Sc", 0.0017, 0.3312, 0.9316], ["Sc", 0.9166, 0.9822, 0.8757], ["O", 0.4923, 0.476, 0.9643], ["O", 0.1976, 0.8359, 0.6589], ["O", 0.8711, 0.4398, 0.7789]]}, "structure_after_r2scan": {"lattice_angstrom": [[9.228, 5.328, 0.0], [-9.228, 5.328, 0.0], [0.0, 0.0, 44.096]], "sites_fractional": [["Si", 0.0008, 0.4996, 0.6195], ["Si", 0.171, 0.8343, 0.6216], ["Si", 0.9973, 0.001, 0.6229], ["Si", 0.1675, 0.3342, 0.6199], ["Si", 0.334, 0.6677, 0.6208], ["Si", 0.3279, 0.1629, 0.6231], ["Si", 0.5003, 0.4996, 0.6246], ["Si", 0.6696, 0.8336, 0.6218], ["Si", 0.4998, 0.9985, 0.621], ["Si", 0.6639, 0.3304, 0.6234], ["Si", 0.8383, 0.6647, 0.6211], ["Si", 0.8379, 0.1716, 0.6215], ["C", 0.1666, 0.6669, 0.6065], ["C", 0.3346, 0.001, 0.607], ["C", 0.1639, 0.1652, 0.6077], ["C", 0.3358, 0.5013, 0.608], ["C", 0.5032, 0.833, 0.6071], ["C", 0.4982, 0.3317, 0.6093], ["C", 0.6693, 0.6658, 0.6088], ["C", 0.8335, 0.0019, 0.6077], ["C", 0.6676, 0.1665, 0.6087], ["C", 0.8312, 0.4962, 0.6074], ["C", 0.0029, 0.836, 0.6086], ["C", 0.0013, 0.3341, 0.6054], ["Si", 0.1666, 0.6667, 0.5641], ["Si", 0.3335, 0.0004, 0.5645], ["Si", 0.1657, 0.1658, 0.5647], ["Si", 0.3341, 0.5004, 0.5648], ["Si", 0.5009, 0.8332, 0.5644], ["Si", 0.4996, 0.333, 0.5656], ["Si", 0.6667, 0.666, 0.5652], ["Si", 0.8335, 0.0006, 0.5646], ["Si", 0.6667, 0.1666, 0.5649], ["Si", 0.8322, 0.4987, 0.5644], ["Si", 0.001, 0.8345, 0.5649], ["Si", 0.0, 0.3332, 0.5636], ["C", 0.1667, 0.5, 0.5502], ["C", 0.3333, 0.8333, 0.5502], ["C", 0.1667, 1.0, 0.5502], ["C", 0.3333, 0.3333, 0.5502], ["C", 0.5, 0.6667, 0.5502], ["C", 0.5, 0.1667, 0.5502], ["C", 0.6667, 0.5, 0.5502], ["C", 0.8333, 0.8333, 0.5502], ["C", 0.6667, 1.0, 0.5502], ["C", 0.8333, 0.3333, 0.5502], ["C", 0.0, 0.6667, 0.5502], ["C", 0.0, 0.1667, 0.5502], ["Si", 0.1667, 0.5, 0.5073], ["Si", 0.3333, 0.8333, 0.5073], ["Si", 0.1667, 1.0, 0.5073], ["Si", 0.3333, 0.3333, 0.5073], ["Si", 0.5, 0.6667, 0.5073], ["Si", 0.5, 0.1667, 0.5073], ["Si", 0.6667, 0.5, 0.5073], ["Si", 0.8333, 0.8333, 0.5073], ["Si", 0.6667, 1.0, 0.5073], ["Si", 0.8333, 0.3333, 0.5073], ["Si", 0.0, 0.6667, 0.5073], ["Si", 0.0, 0.1667, 0.5073], ["C", 0.1667, 0.6667, 0.493], ["C", 0.3333, 0.0, 0.493], ["C", 0.1667, 0.1667, 0.493], ["C", 0.3333, 0.5, 0.493], ["C", 0.5, 0.8333, 0.493], ["C", 0.5, 0.3333, 0.493], ["C", 0.6667, 0.6667, 0.493], ["C", 0.8333, 0.0, 0.493], ["C", 0.6667, 0.1667, 0.493], ["C", 0.8333, 0.5, 0.493], ["C", 0.0, 0.8333, 0.493], ["C", 0.0, 0.3333, 0.493], ["Si", 0.1667, 0.6667, 0.4502], ["Si", 0.3333, 0.0, 0.4502], ["Si", 0.1667, 0.1667, 0.4502], ["Si", 0.3333, 0.5, 0.4502], ["Si", 0.5, 0.8333, 0.4502], ["Si", 0.5, 0.3333, 0.4502], ["Si", 0.6667, 0.6667, 0.4502], ["Si", 0.8333, 0.0, 0.4502], ["Si", 0.6667, 0.1667, 0.4502], ["Si", 0.8333, 0.5, 0.4502], ["Si", 0.0, 0.8333, 0.4502], ["Si", 0.0, 0.3333, 0.4502], ["C", 1.0, 0.5, 0.436], ["C", 0.1667, 0.8333, 0.436], ["C", 0.0, 0.0, 0.436], ["C", 0.1667, 0.3333, 0.436], ["C", 0.3333, 0.6667, 0.436], ["C", 0.3333, 0.1667, 0.436], ["C", 0.5, 0.5, 0.436], ["C", 0.6667, 0.8333, 0.436], ["C", 0.5, 1.0, 0.436], ["C", 0.6667, 0.3333, 0.436], ["C", 0.8333, 0.6667, 0.436], ["C", 0.8333, 0.1667, 0.436], ["Si", 1.0, 0.5, 0.3931], ["Si", 0.1667, 0.8333, 0.3931], ["Si", 0.0, 0.0, 0.3931], ["Si", 0.1667, 0.3333, 0.3931], ["Si", 0.3333, 0.6667, 0.3931], ["Si", 0.3333, 0.1667, 0.3931], ["Si", 0.5, 0.5, 0.3931], ["Si", 0.6667, 0.8333, 0.3931], ["Si", 0.5, 1.0, 0.3931], ["Si", 0.6667, 0.3333, 0.3931], ["Si", 0.8333, 0.6667, 0.3931], ["Si", 0.8333, 0.1667, 0.3931], ["C", 0.1667, 0.6667, 0.3788], ["C", 0.3333, 0.0, 0.3788], ["C", 0.1667, 0.1667, 0.3788], ["C", 0.3333, 0.5, 0.3788], ["C", 0.5, 0.8333, 0.3788], ["C", 0.5, 0.3333, 0.3788], ["C", 0.6667, 0.6667, 0.3788], ["C", 0.8333, 0.0, 0.3788], ["C", 0.6667, 0.1667, 0.3788], ["C", 0.8333, 0.5, 0.3788], ["C", 0.0, 0.8333, 0.3788], ["C", 0.0, 0.3333, 0.3788], ["H", 0.1667, 0.6667, 0.3545], ["H", 0.3333, 0.0, 0.3545], ["H", 0.1667, 0.1667, 0.3545], ["H", 0.3333, 0.5, 0.3545], ["H", 0.5, 0.8333, 0.3545], ["H", 0.5, 0.3333, 0.3545], ["H", 0.6667, 0.6667, 0.3545], ["H", 0.8333, 0.0, 0.3545], ["H", 0.6667, 0.1667, 0.3545], ["H", 0.8333, 0.5, 0.3545], ["H", 0.0, 0.8333, 0.3545], ["H", 0.0, 0.3333, 0.3545], ["Si", 0.9957, 0.4927, 0.9972], ["Si", 0.1648, 0.8297, 0.0004], ["Si", 0.9993, 0.0003, 0.001], ["Si", 0.1643, 0.3325, 0.9984], ["Si", 0.3324, 0.6645, 0.0009], ["Si", 0.3303, 0.1654, 0.0021], ["Si", 0.4977, 0.4988, 0.0013], ["Si", 0.6697, 0.8386, 0.9993], ["Si", 0.4989, 0.0012, 0.9981], ["Si", 0.6637, 0.3339, 0.9995], ["Si", 0.8335, 0.6706, 0.9975], ["Si", 0.836, 0.167, 0.0011], ["C", 0.1635, 0.6623, 0.0134], ["C", 0.3325, 0.9981, 0.0137], ["C", 0.165, 0.1665, 0.0144], ["C", 0.3318, 0.4985, 0.0144], ["C", 0.5005, 0.8353, 0.0129], ["C", 0.4996, 0.3328, 0.0156], ["C", 0.6664, 0.6688, 0.0127], ["C", 0.8331, 0.0004, 0.0156], ["C", 0.6665, 0.1675, 0.0126], ["C", 0.8319, 0.5016, 0.0118], ["C", 0.9994, 0.8327, 0.0137], ["C", 0.9994, 0.3327, 0.0145], ["Si", 0.1653, 0.6649, 0.0566], ["Si", 0.3333, 0.9993, 0.0569], ["Si", 0.1659, 0.1668, 0.0571], ["Si", 0.3324, 0.4991, 0.057], ["Si", 0.5004, 0.8341, 0.0565], ["Si", 0.5003, 0.3334, 0.0577], ["Si", 0.6669, 0.6674, 0.0565], ["Si", 0.8333, 0.0001, 0.0576], ["Si", 0.6666, 0.1669, 0.0565], ["Si", 0.8332, 0.5005, 0.056], ["Si", 0.9996, 0.8329, 0.0568], ["Si", 0.0002, 0.3334, 0.0569], ["C", 0.1667, 0.5, 0.0713], ["C", 0.3333, 0.8333, 0.0713], ["C", 0.1667, 1.0, 0.0713], ["C", 0.3333, 0.3333, 0.0713], ["C", 0.5, 0.6667, 0.0713], ["C", 0.5, 0.1667, 0.0713], ["C", 0.6667, 0.5, 0.0713], ["C", 0.8333, 0.8333, 0.0713], ["C", 0.6667, 1.0, 0.0713], ["C", 0.8333, 0.3333, 0.0713], ["C", 0.0, 0.6667, 0.0713], ["C", 0.0, 0.1667, 0.0713], ["Si", 0.1667, 0.5, 0.1142], ["Si", 0.3333, 0.8333, 0.1142], ["Si", 0.1667, 1.0, 0.1142], ["Si", 0.3333, 0.3333, 0.1142], ["Si", 0.5, 0.6667, 0.1142], ["Si", 0.5, 0.1667, 0.1142], ["Si", 0.6667, 0.5, 0.1142], ["Si", 0.8333, 0.8333, 0.1142], ["Si", 0.6667, 1.0, 0.1142], ["Si", 0.8333, 0.3333, 0.1142], ["Si", 0.0, 0.6667, 0.1142], ["Si", 0.0, 0.1667, 0.1142], ["C", 0.1667, 0.6667, 0.1285], ["C", 0.3333, 0.0, 0.1285], ["C", 0.1667, 0.1667, 0.1285], ["C", 0.3333, 0.5, 0.1285], ["C", 0.5, 0.8333, 0.1285], ["C", 0.5, 0.3333, 0.1285], ["C", 0.6667, 0.6667, 0.1285], ["C", 0.8333, 0.0, 0.1285], ["C", 0.6667, 0.1667, 0.1285], ["C", 0.8333, 0.5, 0.1285], ["C", 0.0, 0.8333, 0.1285], ["C", 0.0, 0.3333, 0.1285], ["Si", 0.1667, 0.6667, 0.1713], ["Si", 0.3333, 0.0, 0.1713], ["Si", 0.1667, 0.1667, 0.1713], ["Si", 0.3333, 0.5, 0.1713], ["Si", 0.5, 0.8333, 0.1713], ["Si", 0.5, 0.3333, 0.1713], ["Si", 0.6667, 0.6667, 0.1713], ["Si", 0.8333, 0.0, 0.1713], ["Si", 0.6667, 0.1667, 0.1713], ["Si", 0.8333, 0.5, 0.1713], ["Si", 0.0, 0.8333, 0.1713], ["Si", 0.0, 0.3333, 0.1713], ["C", 1.0, 0.5, 0.1855], ["C", 0.1667, 0.8333, 0.1855], ["C", 0.0, 0.0, 0.1855], ["C", 0.1667, 0.3333, 0.1855], ["C", 0.3333, 0.6667, 0.1855], ["C", 0.3333, 0.1667, 0.1855], ["C", 0.5, 0.5, 0.1855], ["C", 0.6667, 0.8333, 0.1855], ["C", 0.5, 1.0, 0.1855], ["C", 0.6667, 0.3333, 0.1855], ["C", 0.8333, 0.6667, 0.1855], ["C", 0.8333, 0.1667, 0.1855], ["Si", 1.0, 0.5, 0.2284], ["Si", 0.1667, 0.8333, 0.2284], ["Si", 0.0, 0.0, 0.2284], ["Si", 0.1667, 0.3333, 0.2284], ["Si", 0.3333, 0.6667, 0.2284], ["Si", 0.3333, 0.1667, 0.2284], ["Si", 0.5, 0.5, 0.2284], ["Si", 0.6667, 0.8333, 0.2284], ["Si", 0.5, 1.0, 0.2284], ["Si", 0.6667, 0.3333, 0.2284], ["Si", 0.8333, 0.6667, 0.2284], ["Si", 0.8333, 0.1667, 0.2284], ["C", 0.1667, 0.6667, 0.2427], ["C", 0.3333, 0.0, 0.2427], ["C", 0.1667, 0.1667, 0.2427], ["C", 0.3333, 0.5, 0.2427], ["C", 0.5, 0.8333, 0.2427], ["C", 0.5, 0.3333, 0.2427], ["C", 0.6667, 0.6667, 0.2427], ["C", 0.8333, 0.0, 0.2427], ["C", 0.6667, 0.1667, 0.2427], ["C", 0.8333, 0.5, 0.2427], ["C", 0.0, 0.8333, 0.2427], ["C", 0.0, 0.3333, 0.2427], ["H", 0.1667, 0.6667, 0.267], ["H", 0.3333, 0.0, 0.267], ["H", 0.1667, 0.1667, 0.267], ["H", 0.3333, 0.5, 0.267], ["H", 0.5, 0.8333, 0.267], ["H", 0.5, 0.3333, 0.267], ["H", 0.6667, 0.6667, 0.267], ["H", 0.8333, 0.0, 0.267], ["H", 0.6667, 0.1667, 0.267], ["H", 0.8333, 0.5, 0.267], ["H", 0.0, 0.8333, 0.267], ["H", 0.0, 0.3333, 0.267], ["O", 0.1426, 0.35, 0.8964], ["O", 0.8819, 0.0547, 0.9135], ["O", 0.1912, 0.6726, 0.9181], ["O", 0.3517, 0.839, 0.7079], ["Si", 0.479, 0.3264, 0.9512], ["O", 0.6322, 0.3277, 0.9613], ["Sc", 0.6947, 0.2183, 0.7624], ["Si", 0.871, 0.0231, 0.7433], ["O", 0.4992, 0.503, 0.6612], ["O", 0.8481, 0.7969, 0.7027], ["O", 0.4746, 0.0157, 0.7563], ["Sc", 0.0358, 0.5772, 0.7542], ["O", 0.9849, 0.6689, 0.7161], ["O", 0.9733, 0.9959, 0.661], ["O", 0.5518, 0.8326, 0.858], ["Si", 0.4493, 0.7687, 0.8278], ["Sc", 0.5733, 0.7186, 0.8901], ["O", 0.8886, 0.3536, 0.8371], ["O", 0.7171, 0.2782, 0.7196], ["Si", 0.2169, 0.4495, 0.7224], ["O", 0.025, 0.8003, 0.9133], ["Sc", 0.0127, 0.8661, 0.7409], ["O", 0.5616, 0.813, 0.7994], ["O", 0.4774, 0.8323, 0.9183], ["O", 0.6434, 0.3358, 0.8641], ["O", 0.1653, 0.4793, 0.755], ["Sc", 0.0113, 0.2757, 0.8607], ["O", 0.4698, 0.3182, 0.9154], ["O", 0.0029, 0.4835, 0.6567], ["O", 0.9709, 0.7317, 0.775], ["Sc", 0.2117, 0.1763, 0.8245], ["O", 0.3389, 0.6609, 0.9643], ["O", 0.7066, 0.5111, 0.7027], ["O", 0.7942, 0.5422, 0.911], ["Si", 0.3268, 0.9067, 0.7383], ["O", 0.2704, 0.3314, 0.7197], ["O", 0.3836, 0.2918, 0.8521], ["O", 0.4741, 0.2827, 0.7066], ["O", 0.3675, 0.5874, 0.7125], ["Sc", 0.2542, 0.153, 0.7018], ["O", 0.8675, 0.6609, 0.6575], ["O", 0.1627, 0.8223, 0.9637], ["O", 0.343, 0.1821, 0.9651], ["O", 0.1062, 0.2906, 0.82], ["O", 0.2251, 0.0038, 0.8076], ["Sc", 0.4333, 0.0426, 0.8001], ["Sc", 0.7509, 0.9791, 0.8078], ["O", 0.3868, 0.5727, 0.9113], ["Sc", 0.7025, 0.1761, 0.8576], ["O", 0.5488, 0.534, 0.8732], ["Sc", 0.486, 0.4941, 0.7062], ["Si", 0.4769, 0.9858, 0.9241], ["O", 0.8451, 0.1532, 0.9632], ["O", 0.0562, 0.3873, 0.7056], ["O", 0.6087, 0.5392, 0.7631], ["Si", 0.5187, 0.4047, 0.7855], ["Si", 0.1682, 0.8103, 0.9276], ["O", 0.7769, 0.7779, 0.905], ["Sc", 0.1315, 0.7812, 0.8085], ["Sc", 0.7065, 0.3392, 0.9104], ["O", 0.8284, 0.8506, 0.8283], ["Si", 0.3403, 0.8337, 0.6719], ["O", 0.5894, 0.1087, 0.9022], ["Sc", 0.2346, 0.4657, 0.7981], ["Sc", 0.3366, 0.3732, 0.8923], ["O", 0.3462, 0.8438, 0.8228], ["Si", 0.0135, 0.3474, 0.6705], ["Si", 0.3384, 0.6741, 0.9286], ["O", 0.688, 0.8418, 0.6595], ["O", 0.0945, 0.5677, 0.8026], ["O", 0.298, 0.1445, 0.6591], ["O", 0.1507, 0.3365, 0.657], ["O", 0.6096, 0.4847, 0.8181], ["O", 0.8353, 0.8808, 0.7646], ["O", 0.6637, 0.3207, 0.6607], ["O", 0.9803, 0.4648, 0.9609], ["O", 0.6354, 0.1046, 0.8142], ["Si", 0.5572, 0.4142, 0.8521], ["O", 0.2319, 0.9835, 0.728], ["O", 0.5021, 0.0111, 0.9607], ["Si", 0.8472, 0.0083, 0.948], ["O", 0.6972, 0.8696, 0.9619], ["O", 0.3487, 0.5957, 0.8308], ["O", 0.4815, 0.9781, 0.6581], ["O", 0.2208, 0.7797, 0.7618], ["Si", 0.8534, 0.6996, 0.9235], ["Si", 0.8254, 0.9173, 0.6821], ["O", 0.9116, 0.6206, 0.8258], ["O", 0.5338, 0.2602, 0.7825], ["O", 0.8199, 0.1127, 0.7652], ["O", 0.0899, 0.1094, 0.8621], ["O", 0.8674, 0.1992, 0.659], ["O", 0.1556, 0.3313, 0.962], ["O", 0.8363, 0.6895, 0.9605], ["O", 0.7921, 0.997, 0.7097], ["O", 0.865, 0.3044, 0.8962], ["O", 0.3487, 0.3535, 0.791], ["Sc", 0.7842, 0.6942, 0.7976], ["O", 0.8263, 0.0818, 0.8517], ["Si", 0.9224, 0.4809, 0.8138], ["Si", 0.6383, 0.3325, 0.6967], ["Si", 0.8587, 0.652, 0.6934], ["O", 0.0365, 0.0681, 0.7328], ["O", 0.3356, 0.6903, 0.6577], ["O", 0.9818, 0.0001, 0.9639], ["O", 0.3138, 0.9519, 0.9157], ["Sc", 0.0067, 0.3275, 0.932], ["Sc", 0.8982, 0.9558, 0.8713], ["O", 0.4938, 0.4761, 0.9642], ["O", 0.1944, 0.832, 0.6588], ["O", 0.8508, 0.4212, 0.7795]]}, "definitions": "The barrier for holes is the channel's valence edge less the insulator's, and that for electrons is the insulator's conduction edge less the channel's. By our own rule, the glass's valence edge passes over one filled level for every 20 anions, which in oxides usually puts it 0.2 to 0.7 eV under the highest, and with nitrogen can put it further. Its conduction edge passes over up to as many empty levels that are spread over fewer than ten atoms.", "run_times": ["r²SCAN and HSE06 on the channel's crystal (8 atoms): 8 s on 16 vCPUs (Intel Xeon).", "melt, quench and vibrations of the glass with PET-MAD, 6 runs (110 atoms): 1,724 to 2,504 s each on 4 vCPUs (AMD EPYC).", "r²SCAN relaxation of the glass in the DFT code, 6 runs (110 atoms): 144 to 370 s each on 16 vCPUs (AMD EPYC, Intel Xeon).", "levels of the glass in the DFT code, once with HSE06 and twice with dielectric-dependent PBE0, 6 runs (110 atoms): 204 to 1,012 s each on 16 vCPUs (AMD EPYC).", "melt and quench of the insulator on the channel with PET-MAD, 10 runs (279 atoms): 654 to 3,065 s each on 16 vCPUs (AMD EPYC, Intel Xeon).", "r²SCAN relaxation of the stack in the DFT code, 10 runs (375 atoms): 153 to 298 s each on 16 vCPUs (AMD EPYC, Intel Xeon)."]}